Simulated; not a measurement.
{"property": "adsorption energy", "adsorbate": "benzotriazole", "adsorbate_name": "benzotriazole", "adsorbate_formula": "C6H5N3", "surface": "Ru(0001), with a full layer of H in fcc hollows", "series": ["Adsorption of aromatic rings on Ru(0001), with a full layer of H in fcc hollows, changing the ring", "Adsorption of benzotriazole on Ru(0001), changing how the surface is ended"], "definition": "The energy of the slab with one adsorbate, less those of the relaxed clean slab and the free adsorbate, so that a negative one means binding. It has no zero-point, thermal or spin–orbit term.", "method": "Plane-wave PAW DFT, with a dipole correction and Gaussian smearing of 0.2 eV, extrapolated to none. r²SCAN+rVV10 relaxed the slabs at a cutoff of 570 eV with a shifted 2×2 mesh, and their energies are single points with a shifted 3×3 mesh. rev-vdW-DF2 and vdW-DF2 each relaxed the lowest structure and its references again, with no search of its own (so a looser form may be lower in it) and with the slab scaled to its own lattice, at 510 eV (570 for vdW-DF2). The free adsorbate is in a box, at Γ with 0.01 eV of smearing, relaxed from a conformer that the learned potential OrbMol chose. The DFT code's cutoffs are the middle of a smooth edge, and its single points have its search for lower electronic states. The slab's runs have no spin.", "slab": "The slab was cut from the bulk crystal, with 4 atomic layers. The lowest 2 are held at the bulk's places. Its cell has 64 Ru and 16 H, and one adsorbate on one side, which is 0.99 per nm².", "search": "The learned potential PET-MAD with D3 and another learned potential proposed poses from 240 starts and 64 further moves. DFT took a few steps in 10 trials, and went on to relax 3. The search was for the whole molecule, and didn't look for its reactions, whose products may lie much lower. Starts were put in contact, so a barrier may lie between the gas and a structure here.", "known_errors": "This sort of face wasn't checked against measurements. On others r²SCAN+rVV10 mostly bound small adsorbates too strongly, with mean errors of 23% for atoms, radicals and CO on bare metals, 31% for other molecules there and 41% on bare conducting compounds. Against the RPA on its own structures, on Cu, Ru, Mo and TiN, r²SCAN+rVV10 bound molecules more strongly by 0.42 eV on average (44%, in 38 cases), and atoms and radicals by 0.45 eV (12%, in 17). rev-vdW-DF2 did so by 21% and 13%. In 70 random cases, two searches that were at least as thorough as this one differed by over 0.05 eV in five (by up to 1.2 eV, or about 50%), and in a sixth only one of them found a minimum with the molecule whole. So a lower structure is missed in a few per cent or more. In 25 cases, 1.3 to 2 times the area moved the energy by 0.02 eV on average (1%), and 0.19 at most. On ten metallic faces two more held layers moved CO's and O's energies by 0.06 eV on average (2%), and by 0.13 at most.", "adsorption_energy_eV": {"r²SCAN+rVV10": -0.79, "rev-vdW-DF2": -0.65, "vdW-DF2": -0.6}, "agreement": "The 3 functionals agree on the sign. They span 0.19 eV, or 24% of r²SCAN+rVV10's value.", "log10_of_the_desorption_rate_per_s": {"about": "Only an estimate, which takes the binding energy for the barrier. Its prefactor of 1e16 per second is assumed, and could be off by two or three powers of ten. Each 0.1 eV of error in the energy is about another, and r²SCAN+rVV10 mostly binds too strongly, so the true rate is probably higher, and may lie outside the range. A reaction may come first.", "150 °C": {"r²SCAN+rVV10": 7, "range_over_the_functionals": [7, 9]}, "300 °C": {"r²SCAN+rVV10": 9, "range_over_the_functionals": [9, 11]}}, "in_r²SCAN+rVV10": {"geometry": {"about": "A bond here is a distance within 0.4 Å of the sum of two covalent radii, or 0.3 Å with H.", "binding": "No atom of it is within bonding distance of the surface, and it has no ordinary hydrogen bond.", "pair_that_comes_nearest_to_a_bond_ang": {"adsorbate C to surface Ru": 3.72}, "height_of_its_lowest_N_over_the_outermost_Ru_ang": 3.65, "largest_move_in_the_slab_but_for_H_ang": {"Ru": 0.0}, "shortest_distance_to_its_periodic_images_ang": 5.42}, "parts_of_the_energy_eV": {"straining_the_slab": 0.0, "straining_the_adsorbate": 0.0, "between_its_periodic_images_without_the_slab": -0.03, "joining_the_two_in_those_shapes": -0.76}, "rVV10's_term_within_the_whole_eV": -0.55, "bader_charges_e": {"net_on_the_adsorbate's_atoms": 0.01}, "dipole_of_the_free_adsorbate_debye": 4.06, "work_function_clean_and_covered_eV": [5.08, 4.86], "d_band_centre_of_the_clean_site_from_the_fermi_level_eV": {"Ru": -1.82}, "other_relaxed_structures": [{"binding": "It has become C6H6N3 (with H from the slab, with no bond to the surface). Within the slab 3 Ru–H bonds opened.", "energy_from_the_same_zero_eV": -0.25}], "structure": {"about": "In Å, from the slab's nearest atom, with z along the outward normal.", "cell_ang": [[10.788, 0.0, 0.0], [-5.394, 9.343, 0.0], [0.0, 0.0, 28.0]], "adsorbate": ["C 0.04 -5.93 2.75", "C -1.14 -5.17 2.72", "C -1.13 -3.79 2.67", "C 0.13 -3.19 2.66", "N 0.57 -1.90 2.62", "N 1.93 -1.86 2.62", "N 2.39 -3.06 2.66", "C 1.32 -3.93 2.69", "C 1.29 -5.33 2.74", "H -0.03 -7.01 2.77", "H -2.09 -5.69 2.71", "H -2.05 -3.21 2.64", "H 0.05 -1.05 2.53", "H 2.21 -5.91 2.75"], "nearest_atoms_of_the_slab": ["H 0.00 0.00 0.00", "H 1.34 -2.35 -0.02", "H -1.35 -2.33 -0.01", "H -2.71 -4.68 -0.01", "H 0.00 -4.67 -0.02", "H 2.70 -4.68 -0.01", "H -1.36 -7.01 0.00", "H 1.35 -7.02 -0.01", "H 4.05 -2.34 0.00", "H 2.69 0.00 0.00", "H -4.04 -2.34 0.00", "H 4.04 -7.01 0.00", "H -4.05 -7.01 0.00", "Ru -0.01 -1.56 -1.04", "H -0.01 -9.34 0.00", "Ru -1.35 -3.90 -1.04", "Ru 1.34 -3.90 -1.04", "Ru 2.69 -1.56 -1.04", "Ru -0.01 -6.23 -1.04", "Ru 2.69 -6.23 -1.04", "Ru -2.70 -6.23 -1.04", "H -2.70 0.00 0.00"]}}, "as_the_other_functionals_relaxed_it": {"rev-vdW-DF2": {"lattice_longer_by_percent": 0.5, "distance_from_its_C_to_Ru_ang": 3.79}, "vdW-DF2": {"lattice_longer_by_percent": 3.6, "distance_from_its_C_to_Ru_ang": 3.96}}, "orbital_levels_from_the_vacuum_eV": {"about": "An empty level within 1.2 eV of the vacuum is left out.", "r²SCAN+rVV10": {"free_adsorbate": {"highest_filled": -6.32, "lowest_empty": -2.14}}}, "runs_below": "They are those on the slab with its adsorbate, and any that ran out of memory. The references' had like inputs, and are left out with their warnings. The first steps were stopped after six on purpose, which the DFT code can call a failure.", "run_times": ["relaxations with a learned potential, and not DFT (94 atoms): 45 s on one shared H100.", "search for poses with the learned potential PET-MAD-S 1.6.0 and D3 (94 atoms): 1,300 s on 16 vCPUs (AMD EPYC).", "r²SCAN+rVV10 first steps from several poses in the DFT code, 3 runs (94 atoms): 659 to 1,100 s each on 8 vCPUs (AMD EPYC).", "r²SCAN+rVV10 relaxation, 3 runs (94 atoms): 182 to 841 s each on 8 vCPUs (AMD EPYC, Intel Xeon).", "r²SCAN+rVV10 single point, 2 runs (94 atoms): 320 to 541 s each on 8 vCPUs (AMD EPYC).", "rev-vdW-DF2 relaxation (94 atoms): 519 s on 8 vCPUs (Intel Xeon).", "rev-vdW-DF2 single point (94 atoms): 195 s on 8 vCPUs (Intel Xeon).", "vdW-DF2 relaxation (94 atoms): 969 s on 8 vCPUs (Intel Xeon).", "vdW-DF2 single point (94 atoms): 170 s on 8 vCPUs (Intel Xeon)."]}